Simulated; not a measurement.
{"formula": "Rb2GdTbS4", "space_group": "P-3m1", "property": "effective masses", "method": {"name": "r²SCAN+rVV10 without spin–orbit coupling or phonons, as the bare bands' conductivity masses, averaged over each edge's carriers at 300 K", "program": "Our DFT code and BoltzTraP2 26.3.1", "known_error": "We have no test on magnets, whose masses depend strongly on the functional."}, "notes": ["A carrier's mass is the harmonic mean over directions.", "The distance to the next band is the least at one k-point, among the states within 0.1 eV of the edge.", "The masses are averaged over magnetic domains.", "Spin–orbit coupling on its heavy atoms can change the masses markedly.", "Real 4f levels, which are left out, can lie within the gap, and then take the place of a band edge.", "The moments are held in their order, which a real crystal may have lost at 300 K. Another order, even of nearly the same energy, can halve or double a heavy mass.", "The remaining notes are on the crystal's structure and ground state.", "Tb is calculated as trivalent, with its 4f electrons held in the core, so their moment and levels are left out. Its PAW file is pslibrary's, regenerated with an added f projector that was set by agreement with VASP.", "The gap in r²SCAN+rVV10 is usually too narrow, but the 4f levels that are left out, above all Pr's and Tb's, can really lie inside a wide gap, and make the real one narrower still.", "r²SCAN+rVV10 can choose the wrong magnetic order, or give one to a crystal that really has none."], "structure": {"cell": {"a": 4.069, "c": 15.245}, "sites": [["Rb", "2d", "1/3", "2/3", 0.2506], ["Gd", "1a", 0, 0, 0], ["Tb", "1b", 0, 0, 0.5], ["S", "2d", "1/3", "2/3", 0.5969], ["S", "2d", "1/3", "2/3", 0.9018]], "relaxed_in": "r²SCAN+rVV10", "starting_structure": "a calculated one from the Open Quantum Materials Database"}, "values": {"electron_mass_mₑ": 0.64, "electron_masses_by_direction_mₑ": {"in the ab plane": 0.61, "along c": 0.69}, "electron_density_of_states_mass_mₑ": 1.2, "effective_density_of_conduction_states_at_300_K_per_cm3": 3.2e+19, "distance_to_the_next_conduction_band_of_its_spin_eV": 0.02, "hole_mass_mₑ": 1.2, "hole_masses_by_direction_mₑ": {"in the ab plane": 0.78, "along c": 40}, "hole_density_of_states_mass_mₑ": 3.6, "effective_density_of_valence_states_at_300_K_per_cm3": 1.7e+20, "distance_to_the_next_valence_band_of_its_spin_eV": 0.0}, "ground_state": {"method": "r²SCAN+rVV10", "program": "our DFT code", "energy_above_hull_meV_per_atom": 1, "magnetic_order_without_the_4f_moments_of_Tb": "antiferromagnetic"}, "notes_on_the_results": {"notes": ["Two bands of one spin meet at the valence top, to within 5 meV.", "The magnetic cell is twice as large as the crystal's primitive cell. That folds the bands, so the next band can be the same one, brought from another wavevector."]}, "run_times": {"this_property": ["Our DFT code, r²SCAN+rVV10 single point with band energies, 7 runs (16 atoms, 150 k-points, spin-polarised): from 25 s (bands at 1 k-point) to 2.0 min (bands at 320 k-points) on 16 vCPUs (Intel Xeon), summing to 7.1 min.", "BoltzTraP2, band interpolation and Boltzmann transport (16 atoms, 22 bands, 752 irreducible k-points): 31 s on 4 vCPUs (AMD EPYC).", "Together these used 1.9 vCPU-hours."]}}